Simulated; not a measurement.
{"formula": "C13H16N2O9", "space_group": "P2_1", "property": "refractive index and optical absorption", "method": {"name": "r²SCAN+rVV10 by independent particles, moved to HSE06's gap, without excitons, local fields, phonons or spin–orbit coupling", "program": "dft", "known_error": "In our tests on three crystals of molecules or rare-gas atoms the refractive index was 6 to 9% too high, partly because their relaxed cells are denser than the measured ones."}, "notes": ["Local fields, which are strong in a molecule or a molecular ion, would lower the index most along its bonds, and can halve the birefringence, though they hardly changed a carbonate's.", "The onsets rest on HSE06's gap, which is too narrow in such crystals, and leave out excitons, which lower a real edge and so take back much of that error, or reverse it. In our two tests, that gap lay 0.3 and 0.4 eV above the measured edge of absorption.", "Coordinates of k are in the reciprocal axes of the conventional cell.", "The remaining notes are on the crystal's structure and ground state.", "In a crystal of molecules, the gap in r²SCAN+rVV10 was typically 35 to 45% narrower than by G₀W₀ in our tests."], "caution": "Some of these results are doubtful; see the notes after them.", "values": {"refractive_index_at_long_wavelengths": 1.66, "electronic_permittivity": 2.75, "refractive_index_at_589_nm": 1.68, "refractive_index_at_589_nm_by_polarisation": {"at 8° from c": 1.56, "along b": 1.69, "nearly perpendicular to the bc plane": 1.79}, "birefringence_at_long_wavelengths": 0.208, "birefringence_at_589_nm": 0.232, "abbe_number": 36, "onset_of_direct_absorption_at_1_per_μm_eV": 4.77, "onset_above_band_gap_eV": 0.0, "onset_of_direct_absorption_at_10_per_μm_eV": 4.77, "direct_absorption_at_589_nm_per_μm": 0, "efficiency_of_an_ideal_solar_cell_0.5_μm_thick_by_direct_absorption_percent": 0.0}, "structure": {"cell": {"a": 9.38, "b": 7.801, "c": 9.771, "beta": 107.28}, "sites": [["C", "2a", 0.0287, 0, 0.1885], ["C", "2a", 0.0618, 0.0292, 0.7998], ["C", "2a", 0.0845, 0.2192, 0.8353], ["C", "2a", 0.1007, 0.4881, 0.2794], ["C", "2a", 0.1503, 0.5398, 0.4379], ["C", "2a", 0.1877, 0.752, 0.2745], ["C", "2a", 0.2042, 0.727, 0.4341], ["C", "2a", 0.2216, 0.286, 0.9016], ["C", "2a", 0.2399, 0.4663, 0.9253], ["C", "2a", 0.2436, 0.2839, 0.5597], ["C", "2a", 0.381, 0.1869, 0.6368], ["C", "2a", 0.3828, 0.7582, 0.6571], ["C", "2a", 0.455, 0.2672, 0.2659], ["H", "2a", 0.0629, 0.5291, 0.4893], ["H", "2a", 0.117, 0.6929, 0.8915], ["H", "2a", 0.131, 0.9959, 0.731], ["H", "2a", 0.1209, 0.353, 0.2638], ["H", "2a", 0.1352, 0.8152, 0.4731], ["H", "2a", 0.2132, 0.9362, 0.9719], ["H", "2a", 0.2693, 0.8375, 0.2519], ["H", "2a", 0.3188, 0.204, 0.9339], ["H", "2a", 0.3522, 0.0869, 0.7014], ["H", "2a", 0.3858, 0.7617, 0.023], ["H", "2a", 0.4276, 0.1279, 0.558], ["H", "2a", 0.3912, 0.3099, 0.3358], ["H", "2a", 0.4161, 0.1393, 0.226], ["H", "2a", 0.4366, 0.3535, 0.1747], ["H", "2a", 0.4659, 0.2713, 0.7039], ["H", "2a", 0.4766, 0.9336, 0.0358], ["O", "2a", 0.1035, 0.929, 0.9265], ["O", "2a", 0.1165, 0.234, 0.5374], ["O", "2a", 0.1387, 0.0907, 0.2334], ["O", "2a", 0.1959, 0.5891, 0.2188], ["O", "2a", 0.2768, 0.4379, 0.5143], ["O", "2a", 0.2823, 0.7579, 0.7114], ["O", "2a", 0.3568, 0.7498, 0.5132], ["O", "2a", 0.3619, 0.5386, 0.9815], ["O", "2a", 0.3902, 0.881, 0.0561], ["N", "2a", 0.0375, 0.8232, 0.2048], ["N", "2a", 0.1111, 0.5619, 0.8787]], "relaxed_in": "r²SCAN+rVV10", "starting_structure": "a measured one from the Crystallography Open Database"}, "ground_state": {"method": "r²SCAN+rVV10", "program": "dft", "energy_above_hull_meV_per_atom": 203, "magnetic_order": "none"}, "notes_on_the_results": {"notes": ["Every transition is moved up by 0.90 eV, which makes the least direct gap 4.77 eV, as in HSE06. That is also its band gap.", "The transition across r²SCAN+rVV10's least direct gap, at the zone-boundary point k = (0.5, 0, 0), is weak: its Kane energy 2|p|²/m is 0.84 eV, as a mean over polarisations. The first transition at that point whose mean Kane energy is 1 eV or more lies 0.15 eV higher. But absorption is strong just above that gap, so the transition across the least direct gap doesn't describe the edge.", "Some polarisation reaches 1 per μm at 4.77 eV, but from 5.06 to 5.38 eV none does, and only at 5.51 eV do they all. The first polarisation lies at 29° from a and the last at 22° from c, 80° apart. In between, the strongest absorption falls back to 0.00 per μm, at 5.10 eV.", "Up to 12 eV, the mean ε₂, smoothed by 0.1 eV, has peaks of 3.0 at 4.8 eV, 1.2 at 6.2 eV, 2.5 at 7.4 eV and 1.9 at 9.3 eV.", "A weaker band lies below the main absorption, and the onset at 1 per μm may be either's."]}, "run_times": {"this_property": ["HSE06 single point with band energies (80 atoms, 8 k-points, bands at 4 k-points): 61 s on 16 vCPUs (Intel Xeon).", "r²SCAN+rVV10 single point with independent-particle optics (80 atoms, 24 k-points, 309 bands, k·p interpolation between the k-points): 83 s on 16 vCPUs (Intel Xeon).", "r²SCAN+rVV10 single point with independent-particle optics (80 atoms, 24 k-points, 1 k-point for the optics, 115 empty bands): 42 s on 16 vCPUs (Intel Xeon).", "Together these used 50 vCPU-minutes."]}}